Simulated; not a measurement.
{"formula": "VPd2Au6", "space_group": "C2/m", "property": "magnetic ground state among collinear orders", "method": {"name": "r²SCAN", "program": "dft", "known_error": "On metals of V to Ni other than oxides and halides in our tests, it told rightly whether a magnet has a net moment or is an antiferromagnet in 82 of 96, made strong magnets' net moments 14% too large on average, and gave moments to 13 of 22 that have no magnetic order. Its competing phases and elements may have used any of our builds. Put on one zero, their energies agreed within 0.13 meV per atom in nine of ten, but about one magnetic run in fifty ended in another state."}, "notes": ["The moments are spins alone, and a site's is that within a sphere whose radius is about 0.4 of its atom's shortest bond.", "The values with spin–orbit coupling rest on a further run, with no atom moved and the spins started along c. All the others leave it out.", "Plain r²SCAN's moments in the antiferromagnetic metals that we tested were about right where the measured ones are large, but 1 to 2 μB too high where those are about 2 μB or less. Plain r²SCAN also gives moments, small or large, to many metals that have no magnetic order."], "caution": "Some of these results are doubtful; see the notes after them.", "values": {"magnetic_order": "antiferromagnetic", "kind_of_order_is_decided_in_this_method": true, "net_moment_μB_per_formula_unit": 0.0, "site_moments_μB": {"V": [2.25, -2.25]}, "with_spin_orbit": {"sizes_of_spin_moments_μB": {"V": 2.23}}, "without_it_on_the_same_k_points": {"sizes_of_spin_moments_μB": {"V": 2.25}}, "list_of_orders": [{"order": "the ground state's order (spins opposed in all of the V–V pairs at 3.97 Å and 2/3 at 6.47 Å)", "energy_meV_per_magnetic_atom": -35}, {"order": "spins opposed in all of the V–V pairs at 3.97 Å and 1/3 at 6.47 Å", "energy_meV_per_magnetic_atom": -34}, {"order": "spins opposed in none of the V–V pairs at 3.97 Å and 1/3 at 6.47 Å", "energy_meV_per_magnetic_atom": -13.8}, {"order": "parallel spins", "energy_meV_per_magnetic_atom": 0}]}, "structure": {"cell": {"a": 12.267, "b": 3.976, "c": 6.479, "beta": 108.51}, "sites": [["V", "2a", 0, 0, 0], ["Pd", "4i", 0.4467, 0, 0.673], ["Au", "4i", 0.108, 0, 0.6705], ["Au", "4i", 0.2202, 0, 0.3336], ["Au", "4i", 0.3395, 0, 0.9964]], "relaxed_in": "r²SCAN", "starting_structure": "a calculated one from the Alexandria database"}, "ground_state": {"method": "r²SCAN", "program": "dft", "energy_above_hull_meV_per_atom": 4}, "notes_on_the_results": {"notes": ["By their coarse meshes of k-points, the list's energies can be several meV off.", "Spins are opposed in all of the V–V pairs at 3.98 Å. The spins form alternating (1 1 −1) layers, 3.4 Å apart.", "This is the lowest state found from seven collinear starts. The list's distances and energies, per V, are from rougher runs with fewer k-points, on the structure relaxed from parallel spins. With the two compared states relaxed and with the full k-points, this state lies 43 meV per V below parallel spins. The list leaves out further states, from +23 up."]}}